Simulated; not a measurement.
{"formula": "Sc2ZrAgO", "space_group": "P4/mmm", "property": "Bader charges", "method": {"name": "r²SCAN, with Bader's analysis of the density", "program": "our DFT code", "known_error": "In our tests on over 100 crystals, our DFT code's and VASP's mean charges of an element differed by 0.01 e in the median, and by about 0.3 e at most, in perchlorates, where our DFT code's match a calculation with all the electrons."}, "notes": ["A Bader charge is not an oxidation state: in a salt it's usually smaller, and in an alloy it also counts how the atoms share the space.", "Our own script averages the atoms' charges, and gives any maximum of the density on a bond between two like atoms of a non-metal or metalloid to those atoms.", "Electrons between the atoms, as in an electride, count as an atom's unless the density has a maximum there."], "structure": {"cell": {"a": 4.381, "c": 4.445}, "sites": [["Sc", "2e", 0, 0.5, 0.5], ["Zr", "1a", 0, 0, 0], ["Ag", "1c", 0.5, 0.5, 0], ["O", "1b", 0, 0, 0.5]], "relaxed_in": "r²SCAN", "starting_structure": "a calculated one from the Alexandria database"}, "values": {"mean_charges_e": {"Sc": 1.41, "Zr": 1.19, "Ag": -2.41, "O": -1.61}, "mean_basin_volumes_Å3": {"Sc": 12.0, "Zr": 17.2, "Ag": 32.8, "O": 11.3}}, "ground_state": {"method": "r²SCAN", "program": "our DFT code", "energy_above_hull_meV_per_atom": 79, "magnetic_order": "none"}, "run_times": {"this_property": ["Our DFT code, r²SCAN single point with Bader charges (5 atoms, 1,008 k-points): 11 s on 4 vCPUs (AMD EPYC)."]}}